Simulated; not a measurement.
{"formula": "C14H28N2O4", "space_group": "P-1", "property": "band gap under pressure", "method": {"name": "r²SCAN+rVV10, from cells of slightly less and more volume with the shape and atoms relaxed, at 0 K", "program": "dft", "known_error": "In our tests of r²SCAN on nine mostly stiff crystals without moments, the gap's dE/d ln V was on average 1.0 eV from the measured one and its dE/dP 7 meV per GPa, though a soft crystal's error per GPa can be many times that."}, "notes": ["Its molecules, chains or layers are only weakly bound to one another, so the modulus, and any slope per GPa, is rough.", "The remaining notes are on the crystal's structure and ground state.", "In a crystal of molecules, the gap in r²SCAN+rVV10 was typically 35 to 45% narrower than by G₀W₀ in our tests."], "caution": "Some of these results are doubtful; see the notes after them.", "structure": {"cell": {"a": 5.483, "b": 7.196, "c": 10.321, "alpha": 94.74, "beta": 100.52, "gamma": 105.95}, "sites": [["C", "2i", 0.0548, 0.2361, 0.1013], ["C", "2i", 0.0657, 0.9317, 0.9813], ["C", "2i", 0.0806, 0.6222, 0.86], ["C", "2i", 0.2283, 0.8567, 0.5844], ["C", "2i", 0.2818, 0.1771, 0.7228], ["C", "2i", 0.3441, 0.6909, 0.5591], ["C", "2i", 0.3992, 0.0133, 0.6979], ["H", "2i", 0.0361, 0.7977, 0.607], ["H", "2i", 0.0973, 0.1253, 0.7533], ["H", "2i", 0.1968, 0.9242, 0.4939], ["H", "2i", 0.2459, 0.246, 0.6338], ["H", "2i", 0.2616, 0.2723, 0.1429], ["H", "2i", 0.2734, 0.9686, 0.0219], ["H", "2i", 0.2301, 0.5893, 0.4705], ["H", "2i", 0.3592, 0.6118, 0.1978], ["H", "2i", 0.3519, 0.6104, 0.6443], ["H", "2i", 0.3852, 0.4475, 0.8474], ["H", "2i", 0.4092, 0.9254, 0.3246], ["H", "2i", 0.4296, 0.9459, 0.7885], ["H", "2i", 0.4574, 0.2524, 0.4552], ["H", "2i", 0.4954, 0.7166, 0.0812], ["O", "2i", 0.0535, 0.5323, 0.2161], ["O", "2i", 0.3239, 0.6628, 0.9043], ["N", "2i", 0.4602, 0.3315, 0.8284]], "relaxed_in": "r²SCAN+rVV10", "starting_structure": "a measured one from the Crystallography Open Database"}, "values": {"gap_slope_with_pressure_meV_per_GPa": -33.0, "gap_slope_with_log_volume_eV": 0.45, "least_direct_gap_slope_with_log_volume_eV": 0.46, "hydrostatic_bulk_modulus_GPa": 13.7}, "ground_state": {"method": "r²SCAN+rVV10", "program": "dft", "energy_above_hull_meV_per_atom": 91, "band_gap_eV": 3.17, "magnetic_order": "none"}, "notes_on_the_results": {"notes": ["With 2% less and more volume (steps of 0.02 in ln V), and the shape and atoms relaxed, the pressure changes by +0.30 and −0.25 GPa, which is a bulk modulus of 13.7 GPa. Each 1% of volume changes a by 0.24%, b by 0.35% and c by 0.40%, and the angles too.", "The r²SCAN+rVV10 gap changes by −11 meV when squeezed and by +8 meV when stretched, so dE/d ln V is 0.45 eV and dE/dP is −33.0 meV per GPa.", "The gap stays direct, so the least direct gap has nearly the same slope.", "A slope of under 1 eV in the volume is within the method's error, so even its sign is unsure.", "The remaining notes are on the crystal's structure and ground state.", "Its volume ends 8% smaller than in the measured structure from which it began. The calculation leaves out thermal and zero-point expansion."]}, "run_times": {"this_property": ["r²SCAN+rVV10 relaxation in a fixed cell, 11 runs (48 atoms, 112 k-points): from 11 s (1 step) to 82 s (8 steps) on 16 vCPUs, summing to 11 min.", "r²SCAN+rVV10 single point with band energies, 3 runs (48 atoms, 24 k-points): from 12 s to 15 s (both of those: bands at 45 k-points) on 16 vCPUs (Intel Xeon), summing to 41 s.", "Together these used 3.0 vCPU-hours."]}}